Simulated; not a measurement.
{"material": "amorphous SiO₂/largely crystalline HfO₂ with an oxide layer of 75% Sn and 25% Mg", "family": "dipole layers between amorphous silica and largely crystalline hafnia", "design": {"dopant": "Sn", "codopant": "Mg", "share": 25}, "added_cations_1e14_per_cm2": {"Mg": 1.81, "Sn": 5.44}, "method": "Learned potentials made this structure. NEP89 quenched the two films, and PET-MAD relaxed them, and then, with every mass set to 25 u, melted the middle of the stack at 5000 K, held it at 3200 K for 4.5 ps, cooled it to 1400 K in 9 ps and then to 100 K, and relaxed it. r²SCAN at 500 eV (PAW, Γ point, dipole correction) then relaxed it for up to 12 steps, towards 0.12 eV/Å. Atoms tagged 0 stayed where the potentials put them, and those tagged 2 moved as one body. The undoped stacks' and crystalline oxides' values were calculated beforehand in the DFT code, with the same PAW files. A threshold shift is the vacuum step of a blank, which is the same stack with a layer of HfO₂, less this stack's.", "check_against_measurements": "This method missed its check: for six elements, differences between mean shifts were 0.32 V off, where 0.25 was allowed and predicting no change gives 0.44. That supports a large change's direction, and not its size. The other quantities are unchecked. No measured shift was compared for Sn.", "limits": "There is no silicon channel, gate metal or fixed charge, and the layer was put at the interface by hand. The potentials have no explicit long-range electrostatics. PET-MAD's energies favour large dipoles more than r²SCAN's do, so it probably exaggerates differences between layers. The slab's free faces can set its gap. The melt's height is fixed by an assumed volume for each oxide, which the added thickness mostly repeats.", "note": "This is one small glass. Its step scatters from glass to glass by 0.6 to 1.2 V, depending on the layer, so only the mean of many is a prediction. A state's shares are as the DFT code divides it among the atoms, and another division would give other shares.", "zero_of_the_shifts": "The blank only adds HfO₂ to HfO₂, which should shift nothing, yet its vacuum step lies 0.26 ± 0.05 V from that of the stack with no layer, for an unknown cause. So the zero of these shifts is unsure by about that much, and those from the blank were mostly more negative than the measured ones. This layer's mean shift is negative from the blank and positive from the stack with no layer, so the calculation doesn't show which way it moves a threshold.", "threshold_shift_of_all_cells_V": {"mean": -0.098, "standard_error": 0.077, "cells": 116, "mean_from_the_stack_with_no_layer": 0.179}, "left_out_of_the_mean_because": "the gap was under 0.2 eV", "r2SCAN": {"vacuum_step_hafnia_less_silica_eV": -0.889, "slab_gap_eV": 0.024, "highest_filled_state_shares": {"Si": 0.0, "O": 0.94, "Hf": 0.04, "Sn": 0.02, "Mg": 0.0}, "lowest_empty_state_shares": {"Si": 0.02, "O": 0.68, "Hf": 0.01, "Sn": 0.29, "Mg": 0.0}, "threshold_shift_V": -1.253, "largest_force_left_eV_per_angstrom": 0.378, "dopants": {"Mg": {"effective_coordination_number": 4.62, "oxygen_bond_angstrom": 1.988, "share_of_its_oxygens_on_Si": 0.12, "share_of_its_oxygens_on_Hf": 0.5}, "Sn": {"effective_coordination_number": 4.64, "oxygen_bond_angstrom": 2.038, "share_of_its_oxygens_on_Si": 0.52, "share_of_its_oxygens_on_Hf": 0.48}}, "Si_O_Si_bridges": 40, "oxygens_on_one_Si": 16, "O_O_bonds": 0}, "structure_from_the_learned_potentials": {"cell_angstrom": [10.5, 10.5, 29.0], "elements": "Si Si O O O Si O Si Si O O Si O O Si O O O O O O Si O O Si Si Si Si O O O Si O O O O Si O Si O O O O O Si O O O Si O O Si O Si O O Si O O O Si O Si O O O O O Si O Si O Hf O Hf O O O O O O O O O Hf Hf Hf Hf O O O O O O O Hf Hf Hf O O O O O Hf Hf O O O O Hf O Hf O O O Hf O Hf Hf O Hf O O Hf O O O O Hf Hf Hf O Hf O O O O O Hf O Hf O O O O Sn O O Sn O O O O O O Mg Sn Sn Sn O O Sn Mg O O O", "tags": "1101001110111000010010110100001001100010000000110111110001011111001110111111111111212121212221121122212222212222121221221212122121211121211112221111111111111111111111", "positions_angstrom": [[9.163, 6.732, 11.869], [5.785, 7.572, 9.48], [6.332, 1.3, 5.167], [4.911, 5.019, 11.58], [5.314, 8.679, 8.374], [4.929, 1.329, 6.02], [4.779, 2.392, 11.254], [8.542, 3.987, 10.53], [3.48, 0.703, 13.988], [9.841, 3.925, 6.894], [7.158, 3.652, 11.317], [6.337, 10.287, 15.111], [0.859, 5.13, 14.98], [1.359, 10.039, 5.413], [8.41, 9.022, 7.361], [3.289, 8.158, 5.594], [5.456, 6.79, 6.39], [8.961, 5.531, 10.804], [3.045, 9.826, 7.606], [9.927, 9.384, 6.932], [4.475, 6.792, 9.917], [8.284, 3.799, 7.355], [2.144, 2.098, 10.762], [4.918, 0.104, 14.446], [10.483, 0.13, 6.059], [4.377, 7.23, 16.025], [7.74, 1.018, 5.941], [6.879, 6.454, 7.085], [4.402, 2.863, 6.101], [0.426, 1.409, 6.929], [0.102, 0.569, 10.362], [3.821, 6.833, 6.373], [3.861, 0.31, 5.33], [5.649, 3.599, 13.547], [7.758, 1.836, 13.327], [8.003, 7.577, 6.756], [0.567, 2.962, 7.32], [3.082, 6.84, 7.851], [0.523, 2.114, 10.32], [7.867, 2.301, 6.928], [8.279, 9.181, 8.953], [9.19, 0.723, 5.187], [6.716, 6.516, 8.704], [3.444, 5.372, 5.746], [4.472, 10.071, 8.38], [1.948, 3.514, 6.746], [7.388, 9.78, 13.958], [4.052, 0.235, 9.838], [2.856, 9.693, 5.976], [8.939, 7.299, 15.646], [9.776, 3.005, 11.009], [3.476, 5.808, 9.078], [6.555, 8.293, 10.675], [8.22, 0.347, 12.947], [8.104, 3.951, 8.947], [0.556, 2.949, 8.938], [3.469, 4.04, 6.696], [2.223, 0.08, 14.75], [7.447, 10.14, 6.723], [7.011, 1.136, 15.787], [5.656, 3.614, 11.896], [3.46, 2.247, 14.359], [3.377, 5.534, 11.844], [2.956, 7.006, 12.426], [3.98, 4.497, 8.201], [5.157, 0.792, 7.554], [2.605, 5.311, 10.36], [7.798, 10.442, 11.391], [3.573, 1.319, 11.006], [7.414, 4.981, 6.66], [7.968, 9.095, 10.535], [9.236, 8.212, 11.086], [7.885, 6.44, 19.778], [9.782, 0.048, 13.116], [3.934, 4.013, 14.924], [2.297, 6.001, 18.499], [7.796, 2.257, 18.158], [5.62, 3.642, 16.197], [9.658, 5.298, 19.944], [8.97, 2.963, 15.854], [4.707, 4.892, 19.251], [7.75, 7.535, 18.096], [2.398, 9.486, 23.825], [6.018, 7.525, 20.044], [2.396, 2.802, 22.299], [2.319, 2.392, 17.936], [5.895, 8.05, 22.305], [7.74, 1.02, 19.788], [4.146, 6.647, 21.819], [4.262, 1.922, 18.389], [9.397, 9.482, 23.829], [7.646, 9.169, 22.012], [2.395, 1.425, 23.772], [2.12, 0.392, 17.948], [2.763, 3.705, 16.567], [4.148, 0.136, 23.396], [1.734, 9.4, 16.228], [9.308, 3.797, 18.627], [2.396, 6.676, 23.774], [0.646, 9.169, 22.009], [0.649, 6.648, 21.818], [8.052, 10.127, 17.904], [0.646, 3.919, 22.006], [5.896, 2.802, 22.299], [7.647, 0.135, 23.398], [2.394, 4.234, 23.826], [7.645, 6.649, 21.818], [10.401, 5.02, 17.503], [4.145, 1.398, 21.815], [7.647, 5.385, 23.398], [0.649, 1.397, 21.813], [9.396, 2.801, 22.299], [0.492, 8.101, 17.914], [5.898, 4.23, 23.828], [5.036, 7.004, 17.509], [4.146, 5.386, 23.4], [7.648, 1.397, 21.814], [6.136, 8.835, 18.274], [0.647, 5.385, 23.397], [9.397, 6.672, 23.772], [0.628, 0.895, 19.825], [4.147, 3.92, 22.011], [9.433, 10.484, 20.035], [9.396, 8.051, 22.303], [9.415, 2.549, 20.245], [4.15, 9.172, 22.008], [9.396, 1.421, 23.768], [9.391, 7.761, 20.189], [2.398, 8.052, 22.302], [3.923, 0.281, 19.656], [0.647, 0.136, 23.395], [4.158, 8.979, 18.84], [3.977, 6.769, 19.388], [1.991, 2.611, 19.88], [5.896, 9.48, 23.833], [2.909, 4.652, 13.147], [9.397, 4.232, 23.826], [0.068, 2.056, 17.963], [5.766, 3.507, 18.45], [5.461, 7.056, 14.804], [0.668, 6.764, 19.523], [5.898, 1.42, 23.766], [7.647, 3.92, 22.009], [5.894, 6.671, 23.774], [7.474, 4.763, 18.631], [9.214, 8.557, 17.172], [7.86, 4.958, 14.782], [1.143, 8.007, 15.019], [0.622, 9.699, 11.862], [3.358, 0.454, 12.372], [3.524, 8.578, 16.162], [6.24, 9.181, 16.268], [7.799, 6.886, 12.713], [2.323, 7.655, 20.288], [6.054, 10.389, 19.654], [1.723, 5.407, 16.728], [8.945, 1.197, 16.77], [1.604, 6.498, 13.842], [7.363, 6.862, 14.588], [2.229, 10.393, 20.485], [0.035, 6.611, 12.63], [7.156, 3.059, 14.854], [9.617, 4.932, 15.662], [3.336, 6.036, 15.573], [6.191, 2.591, 20.19], [10.121, 10.152, 16.253]]}, "structure_after_r2SCAN": {"cell_angstrom": [10.5, 10.5, 29.0], "elements": "Si Si O O O Si O Si Si O O Si O O Si O O O O O O Si O O Si Si Si Si O O O Si O O O O Si O Si O O O O O Si O O O Si O O Si O Si O O Si O O O Si O Si O O O O O Si O Si O Hf O Hf O O O O O O O O O Hf Hf Hf Hf O O O O O O O Hf Hf Hf O O O O O Hf Hf O O O O Hf O Hf O O O Hf O Hf Hf O Hf O O Hf O O O O Hf Hf Hf O Hf O O O O O Hf O Hf O O O O Sn O O Sn O O O O O O Mg Sn Sn Sn O O Sn Mg O O O", "tags": "1101001110111000010010110100001001100010000000110111110001011111001110111111111111212121212221121122212222212222121221221212122121211121211112221111111111111111111111", "positions_angstrom": [[9.146, 6.644, 11.915], [5.769, 7.561, 9.477], [6.332, 1.3, 5.167], [4.891, 4.765, 11.47], [5.314, 8.679, 8.374], [4.929, 1.329, 6.02], [4.764, 2.113, 11.335], [8.511, 3.871, 10.525], [3.454, 0.351, 13.919], [9.841, 3.925, 6.894], [7.136, 3.4, 11.247], [6.363, 9.832, 14.834], [0.663, 4.861, 14.848], [1.359, 10.039, 5.413], [8.41, 9.022, 7.361], [3.289, 8.158, 5.594], [5.456, 6.79, 6.39], [8.878, 5.403, 10.92], [3.045, 9.826, 7.606], [9.927, 9.384, 6.932], [4.482, 6.75, 9.942], [8.284, 3.799, 7.355], [2.146, 2.035, 10.77], [4.879, -0.348, 14.296], [10.483, 0.13, 6.059], [4.268, 6.684, 15.845], [7.74, 1.018, 5.941], [6.879, 6.454, 7.085], [4.402, 2.863, 6.101], [0.426, 1.409, 6.929], [0.198, 0.453, 10.38], [3.821, 6.833, 6.373], [3.861, 0.31, 5.33], [5.688, 3.363, 13.485], [7.938, 1.734, 13.311], [8.003, 7.577, 6.756], [0.567, 2.962, 7.32], [3.082, 6.84, 7.851], [0.549, 2.059, 10.298], [7.867, 2.301, 6.928], [8.279, 9.181, 8.953], [9.19, 0.723, 5.187], [6.716, 6.516, 8.704], [3.444, 5.372, 5.746], [4.472, 10.071, 8.38], [1.948, 3.514, 6.746], [7.371, 9.602, 13.585], [4.014, 0.13, 9.846], [2.856, 9.693, 5.976], [8.977, 6.902, 15.66], [9.755, 2.869, 10.978], [3.477, 5.801, 9.064], [6.55, 8.276, 10.69], [8.272, 0.255, 12.828], [8.104, 3.951, 8.947], [0.556, 2.949, 8.938], [3.469, 4.04, 6.696], [2.265, -0.148, 14.862], [7.447, 10.14, 6.723], [7.001, 0.646, 15.604], [5.647, 3.384, 11.851], [3.565, 1.919, 14.092], [3.38, 5.312, 11.783], [3.018, 6.754, 12.46], [3.98, 4.497, 8.201], [5.157, 0.792, 7.554], [2.586, 5.244, 10.306], [7.934, 10.488, 11.242], [3.503, 1.144, 11.028], [7.414, 4.981, 6.66], [7.952, 9.062, 10.505], [9.2, 8.166, 11.121], [7.82, 5.733, 19.545], [9.84, -0.09, 13.116], [3.958, 3.662, 14.789], [2.327, 5.201, 18.354], [7.793, 1.599, 18.013], [5.578, 3.134, 16.096], [9.564, 4.523, 19.878], [8.901, 2.639, 15.95], [4.75, 4.232, 19.048], [7.698, 6.926, 17.917], [2.399, 8.687, 23.59], [5.983, 6.848, 19.801], [2.397, 2.003, 22.064], [2.363, 1.797, 17.73], [5.896, 7.252, 22.07], [7.747, 0.273, 19.553], [4.147, 5.849, 21.584], [4.29, 1.233, 18.076], [9.398, 8.683, 23.595], [7.646, 8.371, 21.777], [2.396, 0.627, 23.537], [2.034, -0.194, 17.804], [2.712, 3.127, 16.323], [4.149, -0.662, 23.162], [1.756, 8.942, 16.152], [9.314, 3.148, 18.443], [2.397, 5.878, 23.54], [0.647, 8.37, 21.774], [0.65, 5.85, 21.583], [7.809, 9.531, 17.637], [0.647, 3.121, 21.772], [5.897, 2.004, 22.064], [7.648, -0.664, 23.163], [2.395, 3.436, 23.591], [7.646, 5.851, 21.584], [10.358, 4.681, 17.515], [4.146, 0.6, 21.58], [7.648, 4.587, 23.163], [0.65, 0.599, 21.579], [9.397, 2.003, 22.064], [0.601, 7.5, 17.711], [5.898, 3.432, 23.593], [4.967, 6.446, 17.306], [4.147, 4.587, 23.165], [7.648, 0.599, 21.58], [6.074, 8.195, 18.06], [0.648, 4.586, 23.162], [9.398, 5.874, 23.537], [0.664, 0.204, 19.56], [4.148, 3.121, 21.776], [9.494, 9.688, 19.473], [9.397, 7.253, 22.068], [9.433, 1.742, 19.994], [4.15, 8.373, 21.773], [9.397, 0.623, 23.533], [9.398, 7.018, 19.89], [2.398, 7.254, 22.067], [3.989, -0.29, 19.529], [0.648, -0.662, 23.16], [4.125, 8.413, 18.636], [3.957, 6.089, 19.228], [2.154, 1.841, 19.725], [5.897, 8.681, 23.598], [2.867, 4.364, 13.031], [9.398, 3.434, 23.591], [0.162, 1.585, 17.741], [5.769, 2.826, 18.269], [5.324, 6.243, 14.673], [0.636, 5.961, 19.286], [5.898, 0.621, 23.532], [7.648, 3.121, 21.774], [5.894, 5.872, 23.539], [7.463, 4.09, 18.402], [9.247, 8.085, 17.278], [7.765, 4.712, 14.808], [1.094, 7.844, 14.661], [0.518, 9.514, 11.815], [3.121, 0.134, 12.298], [3.542, 8.105, 15.94], [6.429, 8.439, 15.723], [7.897, 6.821, 12.888], [2.287, 6.951, 20.035], [6.051, 9.652, 19.528], [1.641, 4.775, 16.577], [8.898, 0.701, 16.556], [1.572, 6.17, 13.751], [7.255, 6.655, 14.719], [2.247, 9.662, 20.258], [0.167, 6.62, 12.384], [7.171, 2.804, 14.832], [9.471, 4.883, 15.715], [3.114, 5.581, 15.477], [6.129, 1.806, 19.958], [10.1, 9.667, 16.246]]}, "run_times": ["melt and quench of 2 cells with the learned potential PET-MAD, 64 runs (166 atoms): 2,126 to 6,181 s each on 4 vCPUs (AMD EPYC, Intel Xeon).", "r²SCAN relaxation, 127 runs (166 atoms): 137 to 1,280 s each on 16 vCPUs (AMD EPYC, Intel Xeon).", "HSE06 single point, 4 runs (166 atoms): 487 to 764 s each on 16 vCPUs (AMD EPYC, Intel Xeon)."]}